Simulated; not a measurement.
{"title": "Cl• breaking the last Si–Si back bond of (*Si)SiCl₃, on Si₀.₅Ge₀.₅(100)-(2×1), with one Cl on each dimer atom (after 2 Cl₂)", "sort": "a radical's attack on the last back bond", "process": "chemical etching, by neutral molecules or atoms in a vacuum, with no ions, light or solvent", "equation": "(*Si)SiCl₃ + Cl(g) → *Si• + SiCl₄(g)", "notation": "A star marks an atom that is bound to the rest of the solid, a dot a dangling bond, and (g) one molecule or atom in the gas.", "surface": "Si₀.₅Ge₀.₅(100)-(2×1), with one Cl on each dimer atom. The surface had already been through (*Ge)(*GeCl)(*Si)SiCl + Cl₂(g) → (*Ge)(*Si)SiCl₂ + *GeCl₂. Then came (*Ge)(*Si)SiCl₂ + Cl₂(g) → (*Si)SiCl₃ + *GeCl. Each earlier step gave the lowest such product that a search found, whatever its barrier.", "molecules": ["Cl, chlorine atom"], "series": [{"series": "A radical breaks one of a surface atom's bonds (the surface: Si₀.₅Ge₀.₅(100)-(2×1), with one Cl on each dimer atom; the site: 1; the bond: to *Si (a back bond); the atom's end groups: Cl₃; the atom's bonds to the solid: 1; the atom that the radical attacks: the reacting one; the earlier steps: 2 × Cl₂)", "what_changes": "the etchant", "here": "Cl"}, {"series": "A radical breaks one of a surface atom's bonds (the etchant: Cl; the atom's end groups: Cl₃; the atom's bonds to the solid: 1; the atom that the radical attacks: the reacting one; the earlier steps: 2 × Cl₂; the kind of bond: one to the solid)", "what_changes": "the surface and its site", "here": "Si₀.₅Ge₀.₅(100)-(2×1), with one Cl on each dimer atom; site 1; (*Si)SiCl₃; bond to *Si (a back bond)"}, {"series": "A radical breaks one of a surface atom's bonds (the etchant: Cl; the surface: Si₀.₅Ge₀.₅(100)-(2×1), with one Cl on each dimer atom; the site: 1; the atom's end groups at first: Cl; the atom that the radical attacks: the reacting one; the kind of bond: one to the solid; the earlier steps' gas: Cl₂)", "what_changes": "the number of earlier steps on that atom, and where an atom has unlike bonds the one that breaks", "here": "2, (*Si)SiCl₃, bond to *Si (a back bond)"}, {"series": "A radical breaks one of a surface atom's bonds (the etchant: X; the surface: Si₀.₅Ge₀.₅(100)-(2×1), with one X on each dimer atom; the site: atom 49, (*Si)SiX₃; the bond: to *Si (a back bond); the atom's end groups: X₃; the atom's bonds to the solid: 1; the atom that the radical attacks: the reacting one; the earlier steps: 2 × X₂)", "what_changes": "the halogen X", "here": "Cl"}], "method": {"slab": "The slab was cut from the bulk crystal, with 7 atomic layers and an H-capped back. The lowest 2 layers and their H are held. For this record DFT relaxed all but the 32 held atoms of the slab's 84 (Ge₂₈Si₂₈H₁₆Cl₁₂), in a periodic cell of 11.07 by 11.07 Å at 90° (1.22 nm²) that is 27.5 Å high.", "dft": "Plane-wave PAW DFT, with a cutoff of 510 eV (around which the plane waves fade out), a 2×2 mesh of k-points shifted from Γ by 0.5 and 0.5 of a step, Gaussian smearing of 0.01 eV and a dipole correction. Each gas is one molecule in a box, at the same cutoff. Structures were converged on r²SCAN+rVV10's own forces, to 0.03 eV/Å unless a doubt says otherwise, by our optimiser, in which a learned potential only chooses the next point. Each energy is then a single point with a search for lower electronic states, magnetic ones included. The values in HSE06-D3(BJ), rev-vdW-DF2 and RPBE are such single points on r²SCAN+rVV10's structures, and not those methods' own minima or saddles. RPBE has no dispersion term, so can put a state that dispersion binds, as it does a large adsorbed molecule, far too high.", "search": "Paths were searched with the potential PET-MAD (PET-MAD-S 1.6, learned from r²SCAN without spin), with D3(BJ) added. From 1 choice of reacting atoms it relaxed 95 poses with the bonds half made, tried to climb from 1 of them to saddles, and drove the bonds from 10 other starts, and found 8 paths, repeats included. 2 of the lowest paths were then tried in DFT. The record gives one that runs downhill from the gas if there is one, and otherwise the lowest, preferring those without side reactions. Each saddle has a negative curvature in DFT, and was followed down on both sides. A lower path, or another reaction altogether, may exist. Any barrier between the gas and the path's start wasn't searched for in DFT. Beside those counts, a second search from 21 new starts, with another learned potential, offered DFT one further path. Paths that begin after some other reaction were refused. The lowest product was also sought by a second search, from new starts. In a further try DFT led the etchant to the bond along 5 open lines, which PET-MAD had helped to choose. On a line, one of the etchant's atoms was held near points 0.2 Å apart while the rest relaxed roughly, and was then let go. Saddles were sought freely from the humps of any line that ended as asked. Of 5 starts, 5 gave the step's new bonds with no other change, and none took the etchant to another atom or bond. That gave no sound path that is over 0.1 eV lower.", "clusters": "A value “on a cluster” is the slab's in HSE06-D3(BJ), plus the named method's less HSE06-D3(BJ)'s on H12Cl5Ge3Si5, which is cut from each structure around the reacting atoms, with H on its 12 cut bonds. A gas is its own cluster. Those runs are the DFT code's, all-electron and scalar-relativistic, with the functionals in x2c-TZVPPall with added diffuse functions, and with no counterpoise correction. Whatever the cluster leaves out, such as most of a molecule's binding by dispersion, stays the hybrid's.", "zero_point_terms": "They are harmonic, from the vibrations of 10 atoms at and around the reacting bonds, with all the others held.", "warnings": "The optimiser's points go through the program's interface for dynamics, which can warn of a trajectory's energy whenever the search jumps to an unrelated structure. A real change of electronic state at a given structure shows against its single point, and is then listed as a doubt."}, "known_errors": ["For five abstractions of H from silanes and germane by H or Br atoms in the gas, whose measured activation energies are 0.03 to 0.22 eV, r²SCAN+rVV10 and HSE06-D3(BJ) gave no barrier, and CCSD(T) on r²SCAN+rVV10's paths was 67% too low, so all missed our mark. The highest step of one atom's removal didn't predict the measured activation energies of eight whole etches of Si and SiO₂, and missed our mark. Three of those, all by halogens or their atoms, had a stage for which no path to a stable product was found, and the other five were off by 0.8 eV on average (about 80%).", "In a random 44 steps with a whole barrier, a harder search from another seed moved that by a mean 0.04 eV (3%), and lowered no highest saddle by over 0.05 eV, but in two it found only a barrier 0.3 or 0.5 eV (5 or 48%) higher. Of eight with a partial or stray path, it lowered one by 1.05 eV (75% of those barriers' mean). Of 11 with no barrier, it gave a saddle in one. ", "Energies are electronic ones, extrapolated to no smearing, with no zero-point, thermal or entropy terms and no spin–orbit coupling. They hold for this slab and coverage, and the slab's size wasn't varied for this case.", "A surface that earlier steps prepared may not be in its lowest form. ", "The earlier steps leave the group in a pit, where its neighbours' new atoms can press on it, and its leaving relieves that strain. ", "A radical's barrier depends on the side from which it comes, and even a harder search can miss the best side. "], "doubts": ["Semilocal DFT spreads an unpaired electron too widely, which usually lowers a radical's barriers, and can remove them.", "Spin–orbit coupling is left out. It lowers a free halogen atom more than a bound one, so energies from the gas are too low, slightly for Cl and most for I.", "The alloy is one random arrangement, with each layer half Ge and every dimer Si–Ge, whereas Ge gathers at a real face.", "Some of these results are doubtful; see the notes after them."], "reacting_bonds": {"mechanism_searched": "The radical binds to the reacting Si atom, and the bond parts. An attack on the bond's other atom is another step.", "site_and_mechanism": "directly", "bonds_to_form": ["Si49–Cl85"], "bonds_to_break": ["Si49–Si42"]}, "outcome": "One saddle was found on the path.", "values": [{"quantity": "barrier", "definition": "The energy of the saddle less that of the path's start.", "eV": {"r²SCAN+rVV10": 0.46, "HSE06-D3(BJ)": 0.61, "rev-vdW-DF2": 0.39, "RPBE": 0.56, "ωB97M-V on a cluster": null}, "agreement": "The slab's 3 methods with dispersion span 0.22 eV, or 48% of r²SCAN+rVV10's value.", "zero_point_term_to_add_eV": {"r²SCAN+rVV10": -0.01}}, {"quantity": "saddle's energy from the gas", "definition": "The energy of the saddle less that of the reactants apart. It's negative where the saddle lies below the gas's level.", "eV": {"r²SCAN+rVV10": 0.07, "HSE06-D3(BJ)": 0.3, "rev-vdW-DF2": -0.12, "RPBE": 0.38, "ωB97M-V on a cluster": null}, "agreement": "The slab's 3 methods with dispersion disagree on the sign, and span 0.42 eV. RPBE, without dispersion, has the same sign as r²SCAN+rVV10.", "zero_point_term_to_add_eV": {"r²SCAN+rVV10": 0.0}}, {"quantity": "reverse barrier", "definition": "The energy of the saddle less that of the path's end.", "eV": {"r²SCAN+rVV10": 4.6, "HSE06-D3(BJ)": 4.67, "rev-vdW-DF2": 4.2, "RPBE": 5.86, "ωB97M-V on a cluster": null}, "agreement": "The slab's 3 methods with dispersion span 0.47 eV, or 10% of r²SCAN+rVV10's value.", "zero_point_term_to_add_eV": {"r²SCAN+rVV10": -0.03}}, {"quantity": "adsorption energy", "definition": "The energy of the path's start less that of the reactants apart. It's negative where the gas binds, before it reacts. Only places near the reacting sites were searched.", "eV": {"r²SCAN+rVV10": -0.39, "HSE06-D3(BJ)": -0.31, "rev-vdW-DF2": -0.51, "RPBE": -0.18, "ωB97M-V on a cluster": -0.29}, "agreement": "The slab's 3 methods with dispersion agree on the sign, and span 0.20 eV, or 51% of r²SCAN+rVV10's value. RPBE, without dispersion, has the same sign as r²SCAN+rVV10.", "zero_point_term_to_add_eV": {"r²SCAN+rVV10": 0.01}}, {"quantity": "reaction energy", "definition": "The energy of the products apart less that of the reactants apart. It's negative where the step releases energy. The surface after was relaxed from this path's end, and may not be in its lowest form.", "eV": {"r²SCAN+rVV10": -4.21, "HSE06-D3(BJ)": -3.97, "rev-vdW-DF2": -4.03, "RPBE": -5.66, "ωB97M-V on a cluster": null}, "agreement": "The slab's 3 methods with dispersion agree on the sign, and span 0.24 eV, or 6% of r²SCAN+rVV10's value. RPBE, without dispersion, has the same sign as r²SCAN+rVV10.", "zero_point_term_to_add_eV": {"r²SCAN+rVV10": 0.02}}, {"quantity": "reaction energy before anything leaves", "definition": "The energy of the path's end less that of the reactants apart.", "eV": {"r²SCAN+rVV10": -4.53, "HSE06-D3(BJ)": -4.37, "rev-vdW-DF2": -4.33, "RPBE": -5.48, "ωB97M-V on a cluster": null}, "agreement": "The slab's 3 methods with dispersion agree on the sign, and span 0.20 eV, or 4% of r²SCAN+rVV10's value. RPBE, without dispersion, has the same sign as r²SCAN+rVV10.", "zero_point_term_to_add_eV": {"r²SCAN+rVV10": 0.03}}, {"quantity": "desorption energy of what leaves", "definition": "The energy of the products apart less that of the path's end. It includes the surface's relaxation afterwards, and no barrier to it was searched for.", "eV": {"r²SCAN+rVV10": 0.32, "HSE06-D3(BJ)": 0.41, "rev-vdW-DF2": 0.3, "RPBE": -0.19, "ωB97M-V on a cluster": null}, "agreement": "The slab's 3 methods with dispersion agree on the sign, and span 0.11 eV, or 34% of r²SCAN+rVV10's value. RPBE, without dispersion, has the opposite sign to r²SCAN+rVV10.", "zero_point_term_to_add_eV": {"r²SCAN+rVV10": -0.01}}], "rate_constants": {"about": "log₁₀ of rates in s⁻¹ over one saddle at one site, by harmonic transition-state theory. Each takes its method's energies, and r²SCAN+rVV10's quantum vibrations of the atoms that the zero-point terms cover, with those under 50 cm⁻¹ raised to that. The spread is that of the methods with dispersion. It isn't the whole error, since tunnelling, other paths, anharmonic motion and the other atoms' entropy are left out. None is given where a barrier is too low for the theory, or from a molecule that the method binds by under 3kT. They haven't been checked against measurements, and aren't rates of growth or etching.", "tables": [{"of": "From the gas over the saddle. It's for a free site and an ideal gas at 1 Torr, and holds while adsorbed molecules mostly desorb again. None is given where they would mostly fill the site.", "rates": [{"celsius": 25, "log10_per_second": {"r²SCAN+rVV10": 2.8, "HSE06-D3(BJ)": -1.1, "rev-vdW-DF2": null, "RPBE": -2.5}}, {"celsius": 250, "log10_per_second": {"r²SCAN+rVV10": 3.4, "HSE06-D3(BJ)": 1.2, "rev-vdW-DF2": null, "RPBE": 0.4}}, {"celsius": 600, "log10_per_second": {"r²SCAN+rVV10": 3.8, "HSE06-D3(BJ)": 2.4, "rev-vdW-DF2": null, "RPBE": 2.0}}]}, {"of": "From the path's start over the saddle. The molecule can desorb instead, so this doesn't rank gases by how readily they react.", "rates": [{"celsius": 25, "log10_per_second": {"r²SCAN+rVV10": 4.5, "HSE06-D3(BJ)": 2.0, "rev-vdW-DF2": 5.7, "RPBE": 2.9}, "spread_in_decades": 3.7}, {"celsius": 250, "log10_per_second": {"r²SCAN+rVV10": 7.9, "HSE06-D3(BJ)": 6.4, "rev-vdW-DF2": 8.5, "RPBE": 6.9}, "spread_in_decades": 2.1}, {"celsius": 600, "log10_per_second": {"r²SCAN+rVV10": 9.6, "HSE06-D3(BJ)": 8.8, "rev-vdW-DF2": 10.0, "RPBE": null}, "spread_in_decades": 1.2}]}, {"of": "Backwards from the path's end over the saddle. The molecule can desorb instead, so this doesn't rank gases by how readily they react.", "rates": [{"celsius": 25, "log10_per_second": {"r²SCAN+rVV10": -65.7, "HSE06-D3(BJ)": -67.0, "rev-vdW-DF2": -59.1, "RPBE": null}, "spread_in_decades": 7.9}, {"celsius": 250, "log10_per_second": {"r²SCAN+rVV10": -32.5, "HSE06-D3(BJ)": -33.2, "rev-vdW-DF2": -28.7, "RPBE": null}, "spread_in_decades": 4.5}, {"celsius": 600, "log10_per_second": {"r²SCAN+rVV10": -14.8, "HSE06-D3(BJ)": -15.2, "rev-vdW-DF2": -12.5, "RPBE": null}, "spread_in_decades": 2.7}]}]}, "notes": ["A separate search over sites and conformers found no product of this equation alone that lies more than 0.05 eV below this path's.", "ωB97M-V on a cluster gave no energy for the saddle, the path's end and the surface after the step. A closed shell or a doublet on the cluster can't stand for the slab's spin."], "states": {"about": "All of these are r²SCAN+rVV10's, unless a key names another method. An atom's number is its place in the cell, and a bonded neighbour is any atom within about 1.3 times the sum of the covalent radii, which at a saddle can be a mere contact. Energies count from the surface before the step, with any arriving gas far away. An imaginary wavenumber is from DFT's curvature along a direction that the optimiser's model gave, so its size is a lower limit. Bader's charges are left out where their basins were doubtful, and on a slab with covalent bonds between like atoms, where their signs can mislead. Löwdin's are on another scale, and are too positive by the electrons that their orbitals miss, as their mean shows. Atoms' moments are Hirshfeld's. A slab's gap and edges are those of the whole thin slab at its k-points, surface states and underside included, so they aren't the material's own. Those points omit Γ, so they can overstate even the slab's gap, and serve only to compare states. Where a molecule has no bound empty level, its LUMO is a state of its box. The dipole is the whole cell's, and is positive where its positive end is on top.", "in_order": [{"state": "the surface before the step", "is": "a minimum", "lengths_Å": {"Si49–Si42": 2.48}, "bonded_neighbours_Å": {"Si42": "Si37 2.42, Si34 2.45, Si49 2.48, Ge50 2.43", "Si49": "Cl83 2.07, Cl73 2.08, Cl81 2.08, Cl82 2.72, Si42 2.48"}, "loewdin_charges_e": {"Si42": 0.05, "Si49": 0.87, "mean of all atoms": 0.04}, "gap_eV": {"r²SCAN+rVV10": 1.6, "HSE06-D3(BJ)": 2.03}, "band_edges_from_the_vacuum_eV": {"r²SCAN+rVV10": {"highest_filled": -6.46, "lowest_empty": -4.86}, "HSE06-D3(BJ)": {"highest_filled": -6.75, "lowest_empty": -4.72}}, "dipole_e_Å": -1.01}, {"state": "the arriving gas", "is": "an atom of Cl", "bonded_neighbours_Å": {"Cl85": "none"}, "loewdin_charges_e": {"Cl85": 0.01, "mean of all atoms": 0.01}, "moments_muB": {"molecule": 1.0, "Cl85": 1.0}}, {"state": "the path's start", "is": "a minimum", "energy_eV": -0.39, "lengths_Å": {"Si49–Cl85": 4.29, "Si49–Si42": 2.48}, "bonded_neighbours_Å": {"Si42": "Ge50 2.42, Si37 2.42, Si34 2.44, Si49 2.48", "Si49": "Cl83 2.06, Cl73 2.07, Cl81 2.08, Si42 2.48", "Cl85": "none"}, "loewdin_charges_e": {"Si42": 0.05, "Si49": 0.88, "Cl85": -0.2, "mean of all atoms": 0.04}, "moments_muB": {"cell": 1.0, "Cl85": 0.72, "Cl74": 0.16}, "gap_eV": {"r²SCAN+rVV10": 0.74, "HSE06-D3(BJ)": 1.3}, "dipole_e_Å": -1.32}, {"state": "the saddle", "is": "a saddle", "energy_eV": 0.07, "lengths_Å": {"Si49–Cl85": 2.84, "Si49–Si42": 2.58}, "angles_deg": {"Si42–Si49–Cl85": 136}, "imaginary_wavenumber_per_cm": 247, "bonded_neighbours_Å": {"Si42": "Si37 2.44, Si34 2.47, Si49 2.58, Ge50 2.44", "Si49": "Cl83 2.03, Cl81 2.07, Cl73 2.07, Si42 2.58", "Cl85": "none"}, "loewdin_charges_e": {"Si42": 0.04, "Si49": 0.94, "Cl85": -0.28, "mean of all atoms": 0.04}, "moments_muB": {"cell": 1.0, "Cl85": 0.51, "Cl74": 0.14}, "gap_eV": {"r²SCAN+rVV10": 0.16, "HSE06-D3(BJ)": 0.41}, "dipole_e_Å": -1.26}, {"state": "the path's end", "is": "a minimum", "energy_eV": -4.53, "lengths_Å": {"Si49–Cl85": 2.02, "Si49–Si42": 6.7}, "bonded_neighbours_Å": {"Si42": "Si37 2.33, Si34 2.35, Ge50 2.38", "Si49": "Cl81 2.02, Cl85 2.02, Cl83 2.02, Cl73 2.03", "Cl85": "Si49 2.02"}, "loewdin_charges_e": {"Si42": 0.07, "Si49": 1.17, "Cl85": -0.2, "mean of all atoms": 0.04}, "moments_muB": {"cell": -1.0, "Si42": -0.52}, "gap_eV": {"r²SCAN+rVV10": 1.03, "HSE06-D3(BJ)": 1.35}, "dipole_e_Å": -0.95, "other_bonds_since_the_reactants": "Si49–Cl82 parted"}, {"state": "the surface after the step", "is": "a minimum", "bonded_neighbours_Å": {"Si42": "Si37 2.33, Si34 2.35, Ge50 2.38"}, "loewdin_charges_e": {"Si42": 0.07, "mean of all atoms": 0.04}, "moments_muB": {"cell": -1.0, "Si42": -0.52}, "gap_eV": {"r²SCAN+rVV10": 1.02, "HSE06-D3(BJ)": 1.34}, "band_edges_from_the_vacuum_eV": {"r²SCAN+rVV10": {"highest_filled": -6.04, "lowest_empty": -5.02}, "HSE06-D3(BJ)": {"highest_filled": -6.28, "lowest_empty": -4.94}}, "dipole_e_Å": -0.94}, {"state": "the leaving gas", "is": "a molecule of SiCl₄", "lengths_Å": {"Si49–Cl85": 2.02}, "bonded_neighbours_Å": {"Si49": "Cl73 2.02, Cl85 2.02, Cl83 2.02, Cl81 2.02", "Cl85": "Si49 2.02"}, "loewdin_charges_e": {"Si49": 1.19, "Cl85": -0.2, "mean of all atoms": 0.08}, "homo_lumo_gap_eV": {"r²SCAN+rVV10": 7.08, "HSE06-D3(BJ)": 7.89}}]}, "structures": {"about": "Positions in Å of the reacting groups and the atoms that hold them, with the vacuum along +z. The minima and saddles are r²SCAN+rVV10's. The slab is periodic in its plane, so two bonded atoms may be printed a cell apart.", "the path's start": "Si34 5.59 8.24 12.79; Si37 8.22 5.57 12.56; Si42 7.02 6.86 14.22; Si49 6.33 6.36 16.55; Ge50 9.04 7.86 15.10; Cl73 5.87 8.38 16.66; Cl81 8.17 5.95 17.43; Cl83 5.11 5.68 18.07; Cl85 7.96 9.13 19.40", "the saddle": "Si34 5.62 8.24 12.81; Si37 8.22 5.57 12.61; Si42 7.03 6.87 14.29; Si49 6.57 6.64 16.83; Ge50 9.13 7.85 15.09; Cl73 5.89 8.57 16.51; Cl81 8.34 5.67 17.33; Cl83 5.18 5.81 18.04; Cl85 7.38 8.02 19.17", "the path's end": "Si34 5.57 8.30 12.60; Si37 8.27 5.54 12.39; Si42 7.01 6.89 13.80; Si49 6.29 4.78 20.12; Ge50 8.80 7.73 15.13; Cl73 5.21 6.00 18.90; Cl81 8.26 5.18 19.89; Cl83 5.92 2.85 19.64; Cl85 5.75 5.11 22.04"}, "notes_on_the_results": {"doubts": ["The layer is crowded, with a Cl of the reacting atom 3.10 Å from another atom's, and the energies include that strain or its relief.", "By the path's end, Si49–Cl82 parted too. The equation doesn't show that, and the energies include it."]}, "run_times": ["search for the lowest product with the learned potential PET-MAD and D3(BJ), 3 runs (82 to 85 atoms): 107 to 223 s each on 16 vCPUs (AMD EPYC, Intel Xeon).", "r²SCAN+rVV10 relaxation, with the learned potential PET-MAD choosing the steps, 16 runs (80 to 85 atoms): 36 to 1,396 s each on 16 vCPUs (AMD EPYC, Intel Xeon).", "r²SCAN+rVV10 single point, with a search for lower electronic states, 19 runs (80 to 85 atoms): 71 to 438 s each on 16 vCPUs (AMD EPYC, Intel Xeon).", "r²SCAN+rVV10 relaxation of a molecule in the DFT code, with the learned potential PET-MAD choosing the steps, 4 runs (1 to 5 atoms): 10 to 75 s each on 8 vCPUs (AMD EPYC, Intel Xeon).", "r²SCAN+rVV10 single point of a molecule in the DFT code, with a search for lower electronic states, 4 runs (1 to 5 atoms): 13 to 127 s each on 8 vCPUs (AMD EPYC, Intel Xeon).", "relaxations with the learned potential PET-MAD and D3(BJ) (84 atoms): 131 s on 8 vCPUs (AMD EPYC).", "search for the step's paths with the learned potential PET-MAD and D3(BJ) (85 atoms): 814 s on 16 vCPUs (Intel Xeon).", "starts for a second search with the learned potential PET-MAD and D3(BJ) (85 atoms): 94 s on 8 vCPUs (AMD EPYC).", "searches for saddles and their ends with a learned potential, and not DFT (85 atoms): 16 s on one shared H100.", "single points on a second search's paths with the learned potential PET-MAD and D3(BJ) (85 atoms): 56 s on 4 vCPUs (Intel Xeon).", "r²SCAN+rVV10 search for saddles and their ends in the DFT code, with the learned potential PET-MAD choosing the steps (85 atoms): 3,376 s on 16 vCPUs (Intel Xeon).", "first guesses at the step's saddles with the learned potential PET-MAD and D3(BJ) (85 atoms): 182 s on 16 vCPUs (AMD EPYC).", "relaxations with a learned potential, and not DFT (80 atoms): 16 s on one shared H100.", "checks of the proposed structures with the learned potential PET-MAD and D3(BJ) (85 atoms): 36 s on 8 vCPUs (AMD EPYC).", "rev-vdW-DF2 single point of a molecule in the DFT code, with a search for lower electronic states, 2 runs (1 to 5 atoms): 12 to 102 s each on 8 vCPUs (AMD EPYC).", "RPBE single point of a molecule in the DFT code, with a search for lower electronic states, 2 runs (1 to 5 atoms): 7 to 35 s each on 8 vCPUs (AMD EPYC).", "HSE06-D3(BJ) single point of a molecule in the DFT code, with a search for lower electronic states, 2 runs (1 to 5 atoms): 13 to 33 s each on 8 vCPUs (AMD EPYC).", "rev-vdW-DF2 single point, with a search for lower electronic states (84 atoms): 69 s on 16 vCPUs (AMD EPYC).", "RPBE single point, with a search for lower electronic states (84 atoms): 49 s on 16 vCPUs (AMD EPYC).", "HSE06-D3(BJ) single point, with a search for lower electronic states (84 atoms): 20 s on one H200.", "rev-vdW-DF2 single points on 4 structures in the DFT code, with a search for lower electronic states (85 atoms): 575 s on 16 vCPUs (Intel Xeon).", "RPBE single points on 4 structures in the DFT code, with a search for lower electronic states (85 atoms): 287 s on 16 vCPUs (AMD EPYC).", "HSE06-D3(BJ) single points on 4 structures in the DFT code, with a search for lower electronic states (85 atoms): 77 s on one H200.", "r²SCAN+rVV10 force constants by finite differences in the DFT code, 5 runs (80 to 85 atoms): 626 to 1,846 s each on 16 vCPUs (AMD EPYC, Intel Xeon).", "r²SCAN+rVV10 force constants by finite differences in the DFT code, 2 runs (1 to 5 atoms): 55 to 80 s each on 8 vCPUs (AMD EPYC).", "search for open lines to the bond with the learned potential PET-MAD and D3(BJ) (85 atoms): 1,155 s on 16 vCPUs (AMD EPYC).", "r²SCAN+rVV10 search for a direct attack in the DFT code, with the learned potential PET-MAD choosing the steps, 5 runs (85 atoms): 3,445 to 10,060 s each on 16 vCPUs (AMD EPYC, Intel Xeon).", "single points of a molecule or a capped cluster in HSE06-D3(BJ), ωB97M-V, r²SCAN+rVV10, in a triple-zeta basis, in the DFT code, 4 runs (1 to 25 atoms): 4 to 332 s each on 8 vCPUs (AMD EPYC, Intel Xeon)."]}